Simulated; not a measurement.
{"formula": "H2TeO4", "space_group": "P2_1/c", "property": "orbital make-up of the electronic states", "method": {"name": "r²SCAN+rVV10, with Löwdin's projections of the states", "program": "our DFT code", "known_error": "In our tests on 61 crystals, our DFT code and VASP agreed within 0.05 eV on a centre and 1 point on a share nine times in ten, but another choice of orbitals often changes a share by 10 to 60% of itself, and typically moves a centre by 0.1 eV, or by 0.3 for an early metal's d and 0.7 for a metal's p."}, "notes": ["Our DFT code projects the states on free atoms' orbitals, made orthogonal by Löwdin's method, and our own script averages over energy, so counts and shares are approximate.", "A shell's centre is the mean energy of the middle 80% of its filled states, over all its element's atoms, and its marks are the means around their 10% and 90% points. Its count includes its share of the bonds, so a formally empty shell has one too.", "What a shell has below the lowest energy that is counted, as in the 2s bands of N, O and F, is left out, so its count can be short.", "Energies are from the valence-band top, and states are counted down to −12 eV, or −17 for Te 5s. A shell may have gaps between its marks, so its centre is a mean and needn't be a level. Weight in a distant band can pull a mark far out, and the centre too.", "The shares of the highest filled and the lowest empty state are means over any states that are degenerate with them. Those within 0.3 eV can differ, since a flatter band nearby can outweigh that state.", "The rest of the states lies in shells that aren't named, such as most elements' outer s, or in no orbital, as between the atoms.", "These states are calculated without spin–orbit coupling, which would split Te 5p.", "The remaining notes are on the crystal's structure and ground state.", "The gap in r²SCAN+rVV10 is typically 20 to 30% too narrow, by our tests."], "values": {"filled_shells": {"H 1s": {"electrons_per_atom": 0.3, "centre_eV": -6.05, "lower_mark_eV": -8.5, "upper_mark_eV": -3.5}, "Te 5s": {"electrons_per_atom": 0.7, "centre_eV": -10.27, "lower_mark_eV": -11.9, "upper_mark_eV": -6.2}, "Te 5p": {"electrons_per_atom": 1.3, "centre_eV": -5.98, "lower_mark_eV": -8.5, "upper_mark_eV": -3.1}, "O 2p": {"electrons_per_atom": 5.0, "centre_eV": -2.69, "lower_mark_eV": -7.0, "upper_mark_eV": -0.6}}, "shares_within_0.3_eV_of_the_valence_band_top_percent": {"O 2p": 99, "the rest": 1}, "shares_within_0.3_eV_of_the_conduction_band_bottom_percent": {"O 2p": 46, "Te 5s": 34, "H 1s": 6, "Te 5p": 1, "the rest": 13}, "shares_of_the_highest_filled_state_percent": {"O 2p": 99, "the rest": 1}, "shares_of_the_lowest_empty_state_percent": {"O 2p": 44, "Te 5s": 34, "H 1s": 7, "the rest": 15}}, "structure": {"cell": {"a": 5.842, "b": 4.847, "c": 5.222, "beta": 116.84}, "sites": [["H", "4e", 0.3984, 0.2407, 0.3054], ["Te", "2a", 0, 0, 0], ["O", "4e", 0.1131, 0.6846, 0.8624], ["O", "4e", 0.3419, 0.1346, 0.1273]], "relaxed_in": "r²SCAN+rVV10", "starting_structure": "a calculated one from the Open Quantum Materials Database"}, "ground_state": {"method": "r²SCAN+rVV10", "program": "our DFT code", "energy_above_hull_meV_per_atom": 0, "magnetic_order": "none"}, "run_times": {"this_property": ["Our DFT code, r²SCAN+rVV10 single point with density of states (14 atoms, 150 k-points, 1,584-point k-mesh for the density of states): 10 s on 16 vCPUs (AMD EPYC)."]}}